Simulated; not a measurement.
{"formula": "Mg5Pt4Zn4", "space_group": "I4/m", "property": "Bader charges", "method": {"name": "r²SCAN, with Bader's analysis of the density", "program": "our DFT code", "known_error": "In our tests on over 100 crystals, our DFT code's and VASP's mean charges of an element differed by 0.01 e in the median, and by about 0.3 e at most, in perchlorates, where our DFT code's match a calculation with all the electrons."}, "notes": ["Sites are numbered by element in the order of the structure's list, and are given only where an element's atoms differ by 0.05 e or more.", "A Bader charge is not an oxidation state: in a salt it's usually smaller, and in an alloy it also counts how the atoms share the space.", "Our own script averages the atoms' charges, and gives any maximum of the density on a bond between two like atoms of a non-metal or metalloid to those atoms.", "Electrons between the atoms, as in an electride, count as an atom's unless the density has a maximum there.", "The values leave out spin–orbit coupling."], "values": {"mean_charges_e": {"Mg": 1.58, "Pt": -2.22, "Zn": 0.24}, "charges_of_unlike_sites_e": {"Mg1": 1.54, "Mg2": 1.59}, "mean_basin_volumes_Å3": {"Mg": 6.3, "Pt": 32.8, "Zn": 13.9}}, "structure": {"cell": {"a": 10.502, "c": 3.952}, "sites": [["Mg", "2a", 0, 0, 0], ["Mg", "8h", 0.293, 0.369, 0], ["Pt", "8h", 0.0586, 0.2416, 0], ["Zn", "8h", 0.1065, 0.5797, 0]], "relaxed_in": "r²SCAN", "starting_structure": "a calculated one from the Alexandria database"}, "ground_state": {"method": "r²SCAN", "program": "our DFT code", "energy_above_hull_meV_per_atom": 37, "magnetic_order": "none"}, "run_times": {"this_property": ["Our DFT code, r²SCAN single point with Bader charges (13 atoms, 648 k-points): 19 s on 16 vCPUs (AMD EPYC)."]}}